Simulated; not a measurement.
{"formula": "La3Rh2Au2Ge4", "space_group": "Immm", "property": "plasma frequency and Fermi velocity", "method": {"name": "r²SCAN", "program": "The DFT code and BoltzTraP2 26.3.1", "known_error": "In our tests on 28 metals, its plasma frequencies missed the measured ones by 13% in the median and were mostly too high, most of all in the magnets Fe and FeSn, at 1.7 and 2.6 times the measured."}, "notes": ["BoltzTraP2 interpolated the bands from 410 irreducible k-points. The sums over the Fermi surface are at 300 K, without spin–orbit coupling. The plasma frequency is Drude's, unscreened. All electrons are taken to have one mean free path λ, which isn't calculated. Correlations that make electrons heavier are left out."], "values": {"plasma_frequency_eV": 3.27, "rms_fermi_velocity_1e5_m_per_s": 4.02, "resistivity_times_mean_free_path_1e-16_ohm_m2": 19.7, "lowest_plasma_frequency_eV": 2.83, "highest_plasma_frequency_eV": 3.68, "resistivity_times_mean_free_path_along_best_axis_1e-16_ohm_m2": 18.3, "resistivity_times_mean_free_path_along_worst_axis_1e-16_ohm_m2": 22.6}, "structure": {"cell": {"a": 4.218, "b": 4.329, "c": 25.827}, "sites": [["La", "2a", 0, 0, 0], ["La", "4j", 0.5, 0, 0.3497], ["Rh", "4i", 0, 0, 0.2499], ["Au", "4j", 0.5, 0, 0.0993], ["Ge", "4i", 0, 0, 0.4512], ["Ge", "4j", 0.5, 0, 0.2001]], "relaxed_in": "r²SCAN", "starting_structure": "a calculated one from the Open Quantum Materials Database"}, "ground_state": {"method": "r²SCAN", "program": "dft", "energy_above_hull_meV_per_atom": 16, "magnetic_order": "none"}, "notes_on_the_results": {"notes": ["The plasma frequency is 3.68 eV along c, 3.25 along a and 2.83 along b, with a root mean square of 3.27. On their own k-mesh, these sums have 0.54 states per eV and atom at the Fermi level.", "The resistivity times λ is 18.3 × 10⁻¹⁶ Ω m² along c, 18.8 along a and 22.6 along b, with a harmonic mean of 19.7."]}, "run_times": {"this_property": ["r²SCAN single point with band energies, 5 runs (11 atoms, 200 k-points): from 15 s (bands at 75 k-points) to 29 s (bands at 320 k-points) on 16 vCPUs (AMD EPYC), summing to 1.9 min.", "BoltzTraP2, band interpolation and Boltzmann transport, 3 runs (11 atoms, 9 bands): from 4 s (75 irreducible k-points) to 5 s (410 irreducible k-points) on 4 vCPUs (AMD EPYC), summing to 14 s.", "Together these used 32 vCPU-minutes."]}}